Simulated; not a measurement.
{"formula": "Ba4Zr3TiO12", "space_group": "P4/mmm", "property": "core-level shift in X-ray photoemission", "of": {"line": "O 1s", "reference": "IrO₂, in space group 136"}, "method": {"name": "r²SCAN without spin–orbit coupling, with a core electron taken out of one atom in a supercell of 80 atoms, and the valence electrons relaxed (ΔSCF). Our own script subtracts the reference crystal's result", "program": "VASP 6.6.1, with our DFT code and pydefect 0.10.1 for a charged supercell's images", "known_error": "In our tests on 16 lines of oxides with a gap, 11 shifts were 0.4 to 1.5 eV above the measured ones, by 1.1 on average, and the others, which were Ti's and those of the narrow-gap Bi₂O₂Se, were up to 0.8 below them."}, "notes": ["The hole leaves the supercell charged. The screening part includes a correction of +0.33 eV for its periodic images, with the electrons' permittivity of 4.8 that our DFT code gives in r²SCAN.", "Counted from the valence band's top, as the known error's measurements of such crystals are too, a shift tells as much of that top as of the atom's charge. Counted from the Fermi level, as most spectra are, the line would lie higher by up to that top's real distance from the conduction band. The top is r²SCAN's, whose error differs between kinds of state, so a small shift between two crystals with unlike tops may be the functional's.", "The sites of O are numbered as the structure lists them, and a value without a site is the mean over its atoms.", "A positive shift is a higher binding energy than the reference's. The initial-state part is from the level's depth in the ground state, and the screening part is positive where the hole is screened less well than in the reference. Satellites, vibrations and surfaces are left out.", "The level's depth is from the crystal's own cell, and the screening part from two runs of the supercell with the same settings, with the hole and without. There the hole's atom is a species of its own, and the others may have softer PAW files.", "The reference was calculated at its measured structure.", "The remaining notes are on the crystal's structure and ground state.", "The gap in r²SCAN is typically 20 to 30% too narrow, by our tests."], "values": {"binding_energy_from_the_valence_band_top_eV": 527.58, "binding_energy_shift_eV": -2.42, "initial_state_part_eV": -3.74, "screening_part_eV": 1.32, "binding_energy_from_the_valence_band_top_by_site_eV": {"O1": 527.42, "O2": 527.67, "O3": 527.61, "O4": 527.55, "O5": 527.62}, "binding_energy_shift_by_site_eV": {"O1": -2.58, "O2": -2.33, "O3": -2.39, "O4": -2.45, "O5": -2.38}, "initial_state_part_by_site_eV": {"O1": -3.64, "O2": -3.78, "O3": -3.76, "O4": -3.63, "O5": -3.81}, "screening_part_by_site_eV": {"O1": 1.06, "O2": 1.45, "O3": 1.37, "O4": 1.18, "O5": 1.43}, "counted_from": "the valence band's top", "reference_counted_from": "the Fermi level"}, "structure": {"cell": {"a": 4.165, "c": 16.566}, "sites": [["Ba", "2g", 0, 0, 0.1278], ["Ba", "2g", 0, 0, 0.3831], ["Zr", "1c", 0.5, 0.5, 0], ["Zr", "2h", 0.5, 0.5, 0.2546], ["Ti", "1d", 0.5, 0.5, 0.5], ["O", "2e", 0, 0.5, 0.5], ["O", "2f", 0, 0.5, 0], ["O", "2h", 0.5, 0.5, 0.1276], ["O", "2h", 0.5, 0.5, 0.3836], ["O", "4i", 0, 0.5, 0.2544]], "relaxed_in": "r²SCAN", "starting_structure": "a calculated one from the Materials Project"}, "ground_state": {"method": "r²SCAN", "program": "our DFT code", "energy_above_hull_meV_per_atom": 12, "magnetic_order": "none"}, "run_times": {"this_property": ["Our DFT code, r²SCAN DFPT permittivity and Born charges with their ground state (20 atoms, 64 k-points, further k-points of its own for the field's response): 25 s on 16 vCPUs (AMD EPYC).", "pydefect, image-charge correction: 1 s on 4 vCPUs (Intel Xeon).", "Its runs, timed or not, include those on its reference."]}}